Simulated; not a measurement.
{"formula": "K2RuBr6", "space_group": "C2/m", "property": "relaxed structure and formation energy", "method": {"name": "r²SCAN+rVV10", "program": "dft", "known_error": "On compounds with a large volume per atom in our tests, it missed measured formation enthalpies by 0.06 eV per atom and volumes by 1.7% on average. Its competing phases and elements may have used one too. Put on one zero, their energies agreed within 0.13 meV per atom in nine of ten, but about one magnetic run in fifty ended in another state."}, "notes": ["A learned potential took the relaxation's first steps, and DFT finished it. No distortion of lower symmetry was looked for, except any that an order of spins or orbitals brings, so the crystal may be unstable against one.", "The hull is built from a list of measured and predicted phases of these elements, in the same method. Most of those were relaxed by a learned potential and then loosely by DFT, which in a few left the potential's cell as it was.", "In our tests the cohesive energies of 22 transition metals missed by 0.4 eV per atom on average, and a compound carries its elements' errors in proportion.", "A label such as K1 counts that element's sites, in the structure's order.", "The formation energy is relative to bcc K, hcp Ru and solid Br₂.", "Its gap is called direct or indirect in the zone of the magnetic cell, which is twice as large as the crystal's primitive cell and folds its bands.", "Without a U, the gap in r²SCAN+rVV10 of a compound with moments on an open d shell can be several times too narrow.", "The calculation leaves out spin–orbit coupling, which is strong on Ru, and can change or remove the moments, and with them the order and any gap.", "r²SCAN+rVV10 can choose the wrong magnetic order, or give one to a crystal that really has none."], "structure": {"cell": {"a": 12.244, "b": 7.354, "c": 12.055, "beta": 102.76}, "sites": [["K", "4i", 0.1166, 0, 0.3687], ["K", "4i", 0.3812, 0, 0.1291], ["Ru", "4i", 0.2511, 0, 0.7488], ["Br", "4i", 0.0997, 0, 0.8539], ["Br", "4i", 0.4031, 0, 0.6455], ["Br", "8j", 0.1479, 0.2605, 0.1195], ["Br", "8j", 0.1495, 0.2393, 0.6181]], "relaxed_in": "r²SCAN+rVV10", "before_relaxation": {"source": "a calculated one from the Materials Cloud three-dimensional crystals database, as copied in the data set Massive Atomic Diversity", "space_group": "Fm-3m", "cell": {"a": 10.163}, "sites": [["K", "8c", 0.25, 0.25, 0.25], ["Ru", "4a", 0, 0, 0], ["Br", "24e", 0.2431, 0, 0]]}}, "values": {"formation_energy_eV_per_atom": -1.127, "energy_above_hull_meV_per_atom": 0, "cohesive_energy_eV_per_atom": 3.06, "band_gap_eV": 0.37, "gap_is_direct": false, "least_direct_gap_eV": 0.38, "density_g_per_cm3": 4.13, "volume_Å3_per_atom": 29.41, "magnetic_order": "antiferromagnetic", "kind_of_order_is_decided_in_this_method": true, "net_moment_μB_per_formula_unit": 0.0, "dimensions_of_bonding": 3, "is_polar": false, "nearest_neighbours_Å": {"Ru–Br": 2.46, "K–Br": 3.33}, "neighbours": {"K1 and K2": "11 Br at 3.33 to 3.74 Å [1 more Br at 4.22 to 4.27 Å]", "Ru": "6 Br at 2.46 to 2.51 Å [RuBr₆ octahedron]", "Br1 and Br2": "1 Ru at 2.46 to 2.47 Å and 3 K at 3.33 to 3.69 Å", "Br3 and Br4": "1 Ru at 2.50 to 2.51 Å and 4 K at 3.42 to 3.74 Å"}, "lowest_mixture_of_other_formulas": [{"formula": "K3Ru2Br9", "space_group": "P6_3/m", "share_of_atoms": 0.778, "formation_energy_eV_per_atom": -1.089, "structure_is_by_analogy": true}, {"formula": "KBr3", "space_group": "Pnma", "share_of_atoms": 0.222, "formation_energy_eV_per_atom": -1.036, "structure_is_by_analogy": true}], "energy_above_that_mixture_meV_per_atom": -50}, "notes_on_the_results": {"notes": ["The crystal's relaxation began in space group Fm-3m with 9 atoms in the primitive cell, and didn't keep that symmetry.", "Another structure of this formula, one built by analogy with a form of K₂TcBr₆, in space group I4/mmm, lies 3 meV per atom above the crystal, which counts as a tie, and has nearly the same volume."]}, "run_times": {"relaxation_and_ground_state": ["r²SCAN+rVV10 single point, 11 runs (9 atoms): from 6 s (5×5×5 k-mesh, light settings) to 15 s (4×4×4 k-mesh, spin-polarised, light settings) on 4 vCPUs (AMD EPYC), summing to 1.9 min.", "r²SCAN+rVV10 single point, 6 runs (spin-polarised): from 9 s (18 atoms, 64 k-points, light settings) to 72 s (36 atoms, 64 k-points) on 16 vCPUs (AMD EPYC), summing to 2.9 min.", "r²SCAN+rVV10 relaxation, 7 runs (spin-polarised): from 8 s (9 atoms, 5×5×5 k-mesh, 5 steps) to 2.8 min (36 atoms, 64 k-points, 6 steps) on 16 vCPUs (AMD EPYC), summing to 5.1 min.", "r²SCAN+rVV10 single point with band energies, 3 runs (36 atoms, 64 k-points, spin-polarised): from 78 s (bands at 15 k-points) to 2.4 min (bands at 74 k-points) on 16 vCPUs (AMD EPYC), summing to 5.7 min.", "Together these used 3.8 vCPU-hours."]}}